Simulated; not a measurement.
{"material": "amorphous Si₆₉Ge₃₁ oxide", "family": "silicate glasses and oxynitrides", "design": {"base": "Si", "second": "Ge", "second_percent": 31, "third": null, "third_percent": 0, "fourth": null, "fourth_percent": 0, "nitrogen": 0}, "nominal_atomic_percent": {"Ge": 10.33, "O": 66.67, "Si": 23.0}, "method": "The learned potential PET-MAD-S 1.6 cooled 6 melts of about 100 atoms (starting temperature 4000 to 4500 K) at 88 to 99 K/ps, with its pressure corrected to DFT's, to 45% of their starting temperature, and then to 300 K in a few ps. r²SCAN+rVV10 then relaxed each glass's atoms and volume at 0 K. Springs kept the hot anions from pairing. So fast a quench leaves more disorder than a real glass has, and the composition may really crystallise or unmix. VASP then calculated the cells in r²SCAN+rVV10 at one k-point, without spin. A cell counts as relaxed if no force is over 0.15 eV/Å. A learned potential proposes how the ions follow a strain or a field, and directions in which it slides are pinned. That can leave one cell's modulus a fifth too high. The moduli are Voigt's averages, an upper bound. Neighbours are counted within 1.32 times the cation's usual distance to its three nearest anions, and their means are over the cations. The mean bond length averages each kind of bond's median. The formation energy is from the elements' crystals and molecules, whose runs had their own cutoff and k-meshes, with no correction. The electrons' responses are plain r²SCAN's. The spectrum is of independent electrons on a finer mesh, with the empty bands raised by HSE06's shift. Tauc's line is fitted where α is 30,000 to 100,000 per cm, and no gap is given where it ends well below the cells' lowest transitions. The index is at 633 nm, from ε∞ in a finite field, with that spectrum's dispersion.", "check_against_measurements": {"summary": "Against measurements on dense films and bulk glasses of oxides and oxynitrides, this method's mean error, and its root-mean-square error in a change, were: density 1% low and 5% (45 cases); Young's modulus 18% low and 21% (29 cases); index 1% high and 3% (34 cases); dielectric constant κ 3% low and 37% (76 cases); Tauc gap 13% low and 23% (31 cases, and 1 with no value). Over amorphous materials of all sorts, they were 1% high and 2% for 50 bond lengths, and 1% high and 13% for 53 coordination numbers. No formation energy or thermal conductivity was compared.", "properties": {"density": {"bar": "met", "least_change_taken_as_resolved": "12%"}, "Young's modulus": {"bar": "missed, with an error in a change of 21% (23% among films), against a bar of 11% and 64% for predicting no change", "least_change_taken_as_resolved": "26%"}, "refractive index": {"bar": "missed, with an error in a change of 4.1% among films, against a bar of 3.5% and 19% for predicting no change", "least_change_taken_as_resolved": "7%"}, "dielectric constant κ": {"bar": "missed, with an error in a change of 37% (45% among films), against a bar of 15% and 90% for predicting no change", "least_change_taken_as_resolved": "45%"}, "Tauc gap": {"bar": "missed, with an error in a change of 23%, against a bar of 9% and 39% for predicting no change", "least_change_taken_as_resolved": "26%"}, "mean bond length": {"bar": "missed, with an error in a change of 2.7% among films, against a bar of 2% and 22% for predicting no change", "least_change_taken_as_resolved": "4%"}, "mean coordination number": {"bar": "missed, with an error in a change of 13% (15% among films), against a bar of 10% and 69% for predicting no change", "least_change_taken_as_resolved": "17%"}}}, "density_g_per_cm3": {"mean": 2.696, "standard_error": 0.049, "cells": 6}, "youngs_modulus_gpa": {"mean": 58.84, "standard_error": 2.07, "cells": 5}, "refractive_index": {"mean": 1.502, "standard_error": 0.008, "cells": 4}, "static_dielectric_constant": {"mean": 4.172, "standard_error": 0.083, "cells": 4}, "tauc_gap_ev": {"mean": 5.97, "standard_error": 0.07, "cells": 4}, "mean_coordination": {"mean": 4.01, "standard_error": 0.01, "cells": 6}, "mean_bond_length_angstrom": {"mean": 1.66, "standard_error": 0.001, "cells": 6}, "formation_energy_ev_per_atom": {"mean": -2.579, "standard_error": 0.006, "cells": 6}, "reuss_lower_bound_on_youngs_modulus_gpa": 52.243, "neighbours": {"Ge": {"O": {"number": 4.032, "median_distance_angstrom": 1.748}}, "O": {"Ge": {"number": 0.625, "median_distance_angstrom": 1.748}, "Si": {"number": 1.38, "median_distance_angstrom": 1.621}}, "Si": {"O": {"number": 4.0, "median_distance_angstrom": 1.621}}}, "spectrum": {"note": "Near and below the gap it includes the defect states that so fast a quench leaves.", "photon_energy_ev": [5.0, 5.5, 6.0, 6.5, 7.0, 7.5, 8.0, 8.5, 9.0], "epsilon_2": [0.0, 0.0, 0.007, 0.056, 0.214, 0.417, 0.612, 0.67, 0.674]}, "notes_on_the_results": {"remarks": ["Cell 6 gave no elastic constants. They came out unstable, which this method's noise can cause.", "HSE06's highest filled and lowest empty levels at Γ, which may be a defect's, lie 6.05, 5.98, 6.25, 5.66 eV apart in the cells. It puts the six levels on each side of the gap 1.37 eV further apart, on average, than r²SCAN does.", "Tauc's line is fitted to the cells' mean r²SCAN spectrum of independent electrons, raised by that much, where α is 30,000 to 100,000 cm⁻¹. α first reaches 10,000 cm⁻¹ at 6.50 eV and 100,000 cm⁻¹ at 7.60 eV.", "The cells' own indices are 1.490, 1.511, 1.486, 1.519, and those cells' mean density is 2.631 g/cm³."]}, "run_times": ["melt and quench on the learned potential PET-MAD-S 1.6, 2 runs (99 atoms): 3,506 to 3,688 s each on 4 vCPUs (Intel Xeon).", "r²SCAN+rVV10 relaxation in VASP, 6 runs (99 to 102 atoms): 552 to 1,271 s each on 16 vCPUs (AMD EPYC, Intel Xeon).", "r²SCAN response to a field in VASP, 4 runs (99 to 102 atoms): 1,110 to 2,840 s each on 16 vCPUs (AMD EPYC, Intel Xeon).", "r²SCAN response to a field in VASP (again, by damped steps, as the Born charges had missed their sum rule), 3 runs (99 atoms): 1,234 to 3,696 s each on 16 vCPUs (AMD EPYC).", "r²SCAN+rVV10 force constants in VASP, 4 runs (99 to 102 atoms): 1,093 to 1,314 s each on 16 vCPUs (AMD EPYC, Intel Xeon).", "r²SCAN+rVV10 elastic constants in VASP, 5 runs (99 to 102 atoms): 1,538 to 2,593 s each on 16 vCPUs (AMD EPYC, Intel Xeon).", "HSE06 levels in VASP, 4 runs (99 to 102 atoms): 191 to 420 s each on 16 vCPUs (AMD EPYC, Intel Xeon).", "r²SCAN optical spectrum in VASP, 4 runs (99 to 102 atoms): 524 to 1,480 s each on 16 vCPUs (AMD EPYC, Intel Xeon).", "melt and quench on the learned potential PET-MAD-S 1.6 (with VASP's single points, to correct its pressure), 4 runs (99 to 102 atoms): 5,595 to 6,265 s each on 4 vCPUs (AMD EPYC).", "r²SCAN+rVV10 elastic constants in VASP, with no result: 1,798 s on 16 vCPUs (AMD EPYC)."]}